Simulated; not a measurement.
{"formula": "Sr3Fe2TeO9", "space_group": "P-3c1", "property": "refractive index and optical absorption", "method": {"name": "r²SCAN+U by independent particles, moved to HSE06's gap, without excitons, local fields, phonons or spin–orbit coupling", "program": "dft", "known_error": "We have no test on magnets, and in our tests on 54 other crystals with direct gaps over 1.2 eV, it missed the refractive index measured below the gap by 3% on average."}, "notes": ["In a magnet one shift for all transitions is crude, and those within an ion's own shell, which colour many such crystals, are missing. If p, d or f levels of Te form a band edge, spin–orbit coupling mixes them, which can brighten a weak or forbidden transition, though not one that parity forbids.", "The onsets share the error of HSE06's gap. In our tests on 44 magnetic insulators of 3d metals, HSE06 missed the measured gap, mostly an edge of absorption, by 0.7 eV on average, and was usually too wide.", "The remaining notes are on the crystal's structure and ground state.", "In our tests on oxides, the gap in r²SCAN with a U missed measured ones by 0.5 eV on average, and was about as often too wide as too narrow.", "r²SCAN+U can choose the wrong magnetic order, or give one to a crystal that really has none."], "structure": {"cell": {"a": 5.596, "c": 13.686}, "sites": [["Sr", "2a", 0, 0, 0.25], ["Sr", "4d", "1/3", "2/3", 0.0886], ["Fe", "4d", "1/3", "2/3", 0.3246], ["Te", "2b", 0, 0, 0], ["O", "6f", 0.4642, 0, 0.25], ["O", "12g", 0.1238, 0.3227, 0.9197]], "relaxed_in": "r²SCAN+U (U = 2.5 eV on Fe)", "starting_structure": "a calculated one from the Open Quantum Materials Database"}, "values": {"refractive_index_at_long_wavelengths": 2.05, "electronic_permittivity": 4.2, "refractive_index_at_589_nm": 2.12, "refractive_index_at_589_nm_by_polarisation": {"across c": 2.13, "along c": 2.09}, "birefringence_at_long_wavelengths": 0.028, "birefringence_at_589_nm": 0.034, "abbe_number": 21, "onset_of_direct_absorption_at_1_per_μm_eV": 4.15, "onset_above_band_gap_eV": 0.09, "onset_of_direct_absorption_at_10_per_μm_eV": 4.23, "direct_absorption_at_589_nm_per_μm": 0, "efficiency_of_an_ideal_solar_cell_0.5_μm_thick_by_direct_absorption_percent": 0.0}, "ground_state": {"method": "r²SCAN+U", "program": "dft", "energy_above_hull_meV_per_atom": 0, "magnetic_order": "antiferromagnetic"}, "notes_on_the_results": {"notes": ["Every transition is moved up by 1.01 eV, which makes the least direct gap 4.06 eV, as in HSE06. That is also its band gap.", "The transition across r²SCAN+U's least direct gap, at Γ, is forbidden or nearly so: its Kane energy 2|p|²/m is under 0.01 eV. The first transition at that point whose mean Kane energy is 1 eV or more lies 1.11 eV higher.", "The polarisations' onsets lie close together: their spread, from where one reaches 1 per μm to where all do, is 0.05 eV.", "Up to 11 eV, the mean ε₂, smoothed by 0.1 eV, has peaks of 6.0 at 5.5 eV and 5.5 at 9.8 eV."]}, "run_times": {"this_property": ["HSE06 single point with band energies (30 atoms, 36 k-points, bands at 3 k-points, spin-polarised): 2.0 min on 16 vCPUs (AMD EPYC).", "r²SCAN+U single point with independent-particle optics (30 atoms, 144 k-points, 265 bands, k·p interpolation between the k-points, spin-polarised): 2.6 min on 16 vCPUs (AMD EPYC).", "r²SCAN+U single point with independent-particle optics (30 atoms, 144 k-points, 1 k-point for the optics, 96 empty bands, spin-polarised): 1.9 min on 16 vCPUs (AMD EPYC).", "Together these used 1.7 vCPU-hours."]}}